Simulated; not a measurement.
{"formula": "BaS2", "space_group": "C2/c", "property": "relaxed structure and formation energy", "method": {"name": "r²SCAN+rVV10", "program": "dft", "known_error": "On compounds with a large volume per atom in our tests, it missed measured formation enthalpies by 0.06 eV per atom and volumes by 1.7% on average. Its competing phases and elements may have used any of our builds. Put on one zero, their energies agreed within 0.13 meV per atom in nine of ten, but about one magnetic run in fifty ended in another state."}, "notes": ["A learned potential took the relaxation's first steps, and DFT finished it. No distortion of lower symmetry was looked for, except any that an order of spins or orbitals brings, so the crystal may be unstable against one.", "The hull is built from a list of measured and predicted phases of these elements, in the same method. Most of those were relaxed by a learned potential and then loosely by DFT, which in a few left the potential's cell as it was.", "The formation energy is relative to bcc Ba and orthorhombic S₈.", "The gap in r²SCAN+rVV10 is typically 20 to 30% too narrow, by our tests."], "structure": {"cell": {"a": 9.302, "b": 4.739, "c": 9.03, "beta": 118.32}, "sites": [["Ba", "4e", 0, 0.1437, 0.25], ["S", "8f", 0.1612, 0.353, 0.0221]], "relaxed_in": "r²SCAN+rVV10", "before_relaxation": {"source": "a measured one from the Crystallography Open Database", "space_group": "C2/c", "cell": {"a": 9.299, "b": 4.736, "c": 8.993, "beta": 118.37}, "sites": [["Ba", "4e", 0, 0.1446, 0.25], ["S", "8f", 0.1603, 0.3545, 0.0206]]}}, "values": {"formation_energy_eV_per_atom": -1.691, "energy_above_hull_meV_per_atom": 6, "cohesive_energy_eV_per_atom": 4.48, "band_gap_eV": 1.92, "gap_is_direct": false, "least_direct_gap_eV": 1.95, "density_g_per_cm3": 3.82, "volume_Å3_per_atom": 29.2, "magnetic_order": "none", "dimensions_of_bonding": 3, "is_polar": false, "nearest_neighbours_Å": {"S–S": 2.11, "Ba–S": 3.15}, "neighbours": {"Ba": "8 S at 3.15 to 3.24 Å", "S": "1 S at 2.11 Å and 4 Ba at 3.15 to 3.24 Å"}, "lowest_mixture_of_other_formulas": [{"formula": "BaS3", "space_group": "P-42_1m", "share_of_atoms": 0.667, "formation_energy_eV_per_atom": -1.321, "structure_is_from": "the Materials Project"}, {"formula": "BaS", "space_group": "Fm-3m", "share_of_atoms": 0.333, "formation_energy_eV_per_atom": -2.448, "structure_is_from": "the Materials Project"}], "energy_above_that_mixture_meV_per_atom": 6}, "measured": ["Measured at an unlisted temperature: a = 9.299 Å, b = 4.736 Å, c = 8.993 Å and β = 118.37° (Kawada et al., Acta Crystallographica B 31, 2905, 1975; COD 2106695). The relaxed volume is 0.6% larger. In the measured cell, the relaxed fractional coordinates put every atom within 0.02 Å of its measured place.", "The measured optical gap is 2.7 ± 0.1 eV, taken as an indirect gap, at room temperature, from a Tauc plot of transmittance, on a polycrystalline film, taken here to be of the form with space group C2/c (Jamshaid et al., Materials Advances, 2026).", "Measured on BaS2 (C2/c): band gap 2.72 eV (nanostructure, diffuse reflectance).", "Measured: density 3.84 g/cm³ (YbS2 type, single crystal, X-ray density, X-ray diffraction).", "Measured: volume 29.04 Å³/atom (diffraction)."], "notes_on_the_results": {"notes": ["Through its 8 S, Ba shares edges with 10 Ba, and corners with 4 Ba.", "Learned potentials relaxed some other structures of this formula and put them higher, and DFT didn't calculate them, so one may still be lower. The nearest are in space groups I4/mcm, Cmc2_1 and R-3m, and are estimated to lie about 15, 80 and 180 meV per atom higher.", "The relaxed crystal is itself among the listed phases, one from the Materials Project, and the Materials Project or the COD lists a sample in its space group.", "No moments survive from a start with parallel spins.", "The band gap is indirect, from the zone-boundary point k = (0.5, 0.5, −0.5) to the zone-boundary point k = (1, 0, 0). The least direct gap lies at the zone-boundary point k = (0.5, 0.5, −0.5). Here k is in the reciprocal axes of the conventional cell."]}, "run_times": {"relaxation_and_ground_state": ["r²SCAN+rVV10 single point, 2 runs (6 atoms): 9 s (64 k-points, spin-polarised) and 10 s (240 k-points) on 4 vCPUs (AMD EPYC).", "r²SCAN+rVV10 relaxation (6 atoms, 64 k-points, 5 steps): 10 s on 4 vCPUs (AMD EPYC).", "r²SCAN+rVV10 single point with band energies, 2 runs (6 atoms, 64 k-points): 7 s (bands at 20 k-points) and 10 s (bands at 103 k-points) on 4 vCPUs (AMD EPYC).", "Together these used 3.1 vCPU-minutes."]}}